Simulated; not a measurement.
{"formula": "CoIr2Te6", "space_group": "C2/m", "property": "orbital make-up of the electronic states", "method": {"name": "r²SCAN, with Löwdin's projections of the states", "program": "our DFT code", "known_error": "In our tests on 61 crystals, our DFT code and VASP agreed within 0.05 eV on a centre and 1 point on a share nine times in ten, but another choice of orbitals often changes a share by 10 to 60% of itself, and typically moves a centre by 0.1 eV, or by 0.3 for an early metal's d and 0.7 for a metal's p."}, "notes": ["Our DFT code projects the states on free atoms' orbitals, made orthogonal by Löwdin's method, and our own script averages over energy, so counts and shares are approximate.", "A shell's centre is the mean energy of the middle 80% of its filled states, over all its element's atoms, and its marks are the means around their 10% and 90% points. Its count includes its share of the bonds, so a formally empty shell has one too.", "Energies are from the Fermi level, and states are counted down to −12 eV, or −17 for Te 5s and Te 5p. A shell may have gaps between its marks, so its centre is a mean and needn't be a level. Weight in a distant band can pull a mark far out, and the centre too.", "Densities of states are of both spins, and are converged to about 5%, except beside narrow peaks and in dips. Those at the Fermi level are averaged over about 0.1 eV, so beside a steep edge they take in its tail.", "The rest of the states lies in shells that aren't named, such as most elements' outer s, or in no orbital, as between the atoms. Most metals' empty p shells aren't projected on, so their neighbours' counts and shares take in part of that weight.", "These states are calculated without spin–orbit coupling, which would split Ir 5d and Te 5p.", "The remaining notes are on the crystal's structure and ground state.", "r²SCAN can give a metal moments that are too large, or that the real one lacks, and can choose the wrong order."], "caution": "The crystal's structure or ground state is in some doubt; see the notes after the results.", "values": {"filled_shells": {"Co 3d": {"electrons_per_atom": 7.9, "centre_eV": -2.06, "lower_mark_eV": -3.9, "upper_mark_eV": -1.0}, "Ir 5d": {"electrons_per_atom": 8.0, "centre_eV": -3.15, "lower_mark_eV": -5.4, "upper_mark_eV": -1.4}, "Te 5s": {"electrons_per_atom": 1.8, "centre_eV": -12.05, "lower_mark_eV": -13.5, "upper_mark_eV": -7.7}, "Te 5p": {"electrons_per_atom": 4.1, "centre_eV": -3.92, "lower_mark_eV": -6.5, "upper_mark_eV": -1.1}}, "states_at_the_fermi_level_per_eV_per_atom": 0.26, "mean_states_per_eV_per_atom_in_ranges_from_the_fermi_level": {"−1.5 to 0 eV": 0.56, "−0.3 to 0 eV": 0.2, "0 to 0.3 eV": 0.29, "0 to 1.5 eV": 0.47}, "shares_at_the_fermi_level_percent": {"Te 5p": 51, "Ir 5d": 22, "Co 3d": 16, "Te 5s": 6, "the rest": 4}, "states_at_the_fermi_level_per_eV_per_atom_of_its_element": {"Co 3d": 0.38, "Ir 5d": 0.26, "Te 5s": 0.024, "Te 5p": 0.2}}, "structure": {"cell": {"a": 19.839, "b": 3.99, "c": 5.371, "beta": 90.3}, "sites": [["Co", "2a", 0, 0, 0], ["Ir", "4i", 0.3416, 0, 0.5115], ["Te", "4i", 0.1173, 0, 0.2055], ["Te", "4i", 0.2177, 0, 0.738], ["Te", "4i", 0.4574, 0, 0.2779]], "relaxed_in": "r²SCAN", "starting_structure": "a calculated one, made by putting other elements into a structure from the Materials Project or the Crystallography Open Database and relaxing it with the learned potential PET-OMat"}, "ground_state": {"method": "r²SCAN", "program": "our DFT code", "energy_above_hull_meV_per_atom": 12, "magnetic_order": "ferromagnetic", "kind_of_order_is_decided_in_this_method": false}, "notes_on_the_results": {"notes": ["Within 1.5 eV of the Fermi level the density of states, per eV and atom and averaged over about 0.1 eV, is highest (1.05) at the lower end of that range. Within 1.5 eV of the Fermi level it is lowest (0.16) at −0.25 eV.", "The remaining notes are on the crystal's structure and ground state.", "The magnetic order is undecided, since the lowest states are too close to rank with confidence."]}, "run_times": {"this_property": ["Our DFT code, r²SCAN single point with density of states (9 atoms, 567 k-points, 3,468-point k-mesh for the density of states, spin-polarised): 4.2 min on 16 vCPUs (AMD EPYC)."]}}